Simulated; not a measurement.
{"formula": "CaY2S4", "space_group": "Pnma", "property": "band gap", "method": {"name": "HSE06, without phonons or spin–orbit coupling, but for the values that name the coupling", "program": "dft", "known_error": "In our tests on 150 semiconductors to which it gave 1 to 4 eV, HSE06 missed the measured gap by 0.3 eV on average, and was up to about 1 eV too narrow in ionic ones."}, "notes": ["The remaining notes are on the crystal's structure and ground state.", "A crystal with this formula and space group has been made, but this one began from another, predicted structure, and needn't have the same arrangement of atoms."], "caution": "The crystal's structure or ground state is in some doubt; see the notes after the results.", "structure": {"cell": {"a": 11.997, "b": 3.927, "c": 14.092}, "sites": [["Ca", "4c", 0.247, 0.25, 0.1633], ["Y", "4c", 0.0626, 0.25, 0.3861], ["Y", "4c", 0.0887, 0.25, 0.9024], ["S", "4c", 0.092, 0.25, 0.5771], ["S", "4c", 0.2972, 0.25, 0.8176], ["S", "4c", 0.3696, 0.25, 0.5363], ["S", "4c", 0.4624, 0.25, 0.2834]], "relaxed_in": "r²SCAN", "starting_structure": "a calculated one from the Alexandria database"}, "values": {"band_gap_eV": 2.71, "gap_type": "direct", "valence_top_at": "Γ", "conduction_bottom_at": "Γ", "least_direct_gap_eV": 2.71, "band_gap_with_spin_orbit_eV": 2.71}, "ground_state": {"method": "r²SCAN", "program": "dft", "energy_above_hull_meV_per_atom": 22, "band_gap_eV": 2.17, "magnetic_order": "none"}, "notes_on_the_results": {"notes": ["Spin–orbit coupling doesn't change the gap in r²SCAN on this structure, and so is taken not to change HSE06's.", "The remaining notes are on the crystal's structure and ground state.", "The crystal lies 22 meV per atom above another structure of this formula, one from the Materials Project in space group Pnma too but with its atoms arranged differently."]}, "run_times": {"this_property": ["HSE06 single point with band energies (28 atoms, 12 k-points, bands at 3 k-points): 26 s on 32 vCPUs (AMD EPYC).", "r²SCAN+SOC single point with band energies (28 atoms, 20 k-points, with a search for the band edges over many further k-points): 33 s on 16 vCPUs (AMD EPYC).", "Together these used 23 vCPU-minutes.", "Of these, the runs added for a study of the band edges with spin–orbit coupling (methods run: r²SCAN+SOC) used 8.8 vCPU-minutes.", "A calculation may also rest on runs that weren't added for it."]}}